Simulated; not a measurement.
{"formula": "ScOF", "space_group": "Pnma", "property": "band gap", "method": {"name": "HSE06, without phonons or spin–orbit coupling, but for the values that name the coupling", "program": "dft"}, "notes": ["HSE06's band edges were sought on its k-mesh, at points where the ground state's bands lie at or near their edges, and where its own levels pointed to a narrower gap. So a place that symmetry doesn't fix is usually taken from those bands, and is only rough.", "Coordinates of k are in the reciprocal axes of the conventional cell."], "caution": "The crystal's structure or ground state is in some doubt; see the notes after the results.", "values": {"band_gap_eV": 6.92, "gap_type": "indirect", "valence_top_at": "Γ", "conduction_bottom_at": "near k = (0, 0.3, 0)", "least_direct_gap_eV": 7.06, "least_direct_gap_at": "near k = (0, 0.25, 0)", "band_gap_with_spin_orbit_eV": 6.92}, "structure": {"cell": {"a": 7.25, "b": 3.412, "c": 5.394}, "sites": [["Sc", "4c", 0.1608, 0.25, 0.1336], ["O", "4c", 0.3718, 0.25, 0.4033], ["F", "4c", 0.3889, 0.25, 0.8814]], "relaxed_in": "r²SCAN", "starting_structure": "a calculated one from the Open Quantum Materials Database"}, "ground_state": {"method": "r²SCAN", "program": "dft", "energy_above_hull_meV_per_atom": 38, "band_gap_eV": 5.5, "magnetic_order": "none"}, "notes_on_the_results": {"notes": ["Spin–orbit coupling doesn't change the gap in r²SCAN on this structure, and so is taken not to change HSE06's.", "The remaining notes are on the crystal's structure and ground state.", "The crystal lies 38 meV per atom above another structure of this formula, one from the Materials Project in space group P2_1/c."], "on_the_method": {"known_error": "In our tests on 19 crystals other than halides to which it gave over 6 eV, HSE06 missed the measured gap, mostly an edge of absorption, by 0.65 eV on average, and was usually too narrow."}}, "run_times": {"this_property": ["HSE06 single point with band energies (12 atoms, 54 k-points, bands at 9 k-points): 12 s on 16 vCPUs (AMD EPYC).", "r²SCAN+SOC single point with band energies (12 atoms, 80 k-points, with a search for the band edges over many further k-points): 9 s on 16 vCPUs (Intel Xeon).", "Together these used 5.6 vCPU-minutes.", "Of these, the runs added for a study of the band edges with spin–orbit coupling (methods run: r²SCAN+SOC) used 2.4 vCPU-minutes.", "A calculation may also rest on runs that weren't added for it."]}}